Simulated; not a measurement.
{"formula": "SrPd3Cu2", "space_group": "P6/mmm", "property": "relaxed structure and formation energy", "method": {"name": "r²SCAN", "program": "dft", "known_error": "On alloys and other crystals with few anions or none in our tests, it missed measured formation enthalpies by 0.05 eV per atom and volumes by 1.5% on average. Its competing phases and elements may have used one too. Put on one zero, their energies agreed within 0.13 meV per atom in nine of ten, but about one magnetic run in fifty ended in another state."}, "notes": ["A learned potential took the relaxation's first steps, and DFT finished it. No distortion of lower symmetry was looked for, except any that an order of spins or orbitals brings, so the crystal may be unstable against one.", "The hull is built from a list of measured and predicted phases of these elements, in the same method. Most of those were relaxed by a learned potential and then loosely by DFT, which in a few left the potential's cell as it was.", "In our tests the cohesive energies of 22 transition metals missed by 0.4 eV per atom on average, and a compound carries its elements' errors in proportion.", "The states at the Fermi level are averaged over about 0.1 eV.", "The formation energy is relative to fcc Sr (ferromagnetic in r²SCAN, unlike the real metal; the moments lower that metal by about 8 meV per Sr atom), fcc Pd (ferromagnetic in r²SCAN, unlike the real metal; the moments lower that metal by about 10 meV per Pd atom) and fcc Cu.", "Our list of phases has no other structure of this formula, so none was compared."], "structure": {"cell": {"a": 5.452, "c": 4.063}, "sites": [["Sr", "1a", 0, 0, 0], ["Pd", "3g", 0.5, 0, 0.5], ["Cu", "2c", "1/3", "2/3", 0]], "relaxed_in": "r²SCAN", "before_relaxation": {"source": "a calculated one from the Open Quantum Materials Database", "space_group": "P6/mmm", "cell": {"a": 5.476, "c": 4.119}, "sites": [["Sr", "1a", 0, 0, 0], ["Pd", "3g", 0.5, 0, 0.5], ["Cu", "2c", "1/3", "2/3", 0]]}}, "values": {"formation_energy_eV_per_atom": -0.39, "energy_above_hull_meV_per_atom": 2, "cohesive_energy_eV_per_atom": 4.04, "band_gap_eV": 0.0, "states_at_fermi_level_per_eV_per_atom": 0.36, "unenhanced_sommerfeld_coefficient_mJ_per_K2_per_mol_of_atoms": 0.84, "density_g_per_cm3": 8.48, "volume_Å3_per_atom": 17.43, "magnetic_order": "none", "dimensions_of_bonding": 3, "is_polar": false, "nearest_neighbours_Å": {"Pd–Cu": 2.57, "Sr–Cu": 3.15}, "neighbours": {"Sr": "6 Cu at 3.15 Å, 12 Pd at 3.40 Å and 2 Sr at 4.06 Å", "Pd": "4 Cu at 2.57 Å, 4 Pd at 2.73 Å and 4 Sr at 3.40 Å [icosahedron]", "Cu": "6 Pd at 2.57 Å, 3 Sr at 3.15 Å and 3 Cu at 3.15 Å"}, "lowest_mixture_of_other_formulas": [{"formula": "Sr3Pd7Cu2", "space_group": "R-3m", "share_of_atoms": 0.667, "formation_energy_eV_per_atom": -0.534, "structure_is_from": "Alexandria"}, {"formula": "PdCu3", "space_group": "P4/mmm", "share_of_atoms": 0.178, "formation_energy_eV_per_atom": -0.102, "structure_is_from": "the Materials Project"}, {"formula": "Pd3Cu4", "space_group": "R-3", "share_of_atoms": 0.156, "formation_energy_eV_per_atom": -0.121, "structure_is_from": "Alexandria"}], "energy_above_that_mixture_meV_per_atom": 2}, "notes_on_the_results": {"notes": ["The relaxed crystal is itself among the listed phases, one from OQMD.", "No lower state came from starting with parallel spins."]}, "run_times": {"relaxation_and_ground_state": ["The learned potential PET-MAD, first guess at the structure, which DFT may not use (6 atoms): 12 s on 4 vCPUs (Intel Xeon).", "r²SCAN single point, 5 runs (6 atoms): from 7 s (441 k-points, light settings) to 12 s (441 k-points, spin-polarised, light settings) on 4 vCPUs (AMD EPYC), summing to 48 s.", "r²SCAN relaxation (6 atoms, 441 k-points, 4 steps): 12 s on 4 vCPUs (AMD EPYC).", "r²SCAN single point with band energies (6 atoms, 490 k-points, bands at 171 k-points): 14 s on 4 vCPUs (AMD EPYC).", "Together these used 5.7 vCPU-minutes."]}}